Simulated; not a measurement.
{"formula": "Cr2RhPuO8", "space_group": "Cmmm", "property": "band gap", "method": {"name": "HSE06, without phonons or spin–orbit coupling", "program": "dft", "known_error": "We have no test on such magnets, and in our tests on four magnetic dioxides of actinides HSE06 missed the measured gap by 0.3 eV on average."}, "notes": ["The least direct gap is taken within one spin.", "Spin–orbit coupling, which is left out, splits a partly filled f shell, and may change this gap markedly.", "An atomic sphere holds only a third to three quarters of a 4d or 5d ion's spin.", "Coordinates of k are in the reciprocal axes of the conventional cell.", "The remaining notes are on the crystal's structure and ground state.", "A partly filled 5f shell has several states in r²SCAN, and a calculation can end in one that is up to 0.1 eV per atom above the lowest, with another gap and another ranking of the magnetic orders.", "r²SCAN puts the filled 5f levels of plutonium too high and the empty ones too low, so the real gap may be much wider than r²SCAN's, as it was by 1.5 to 2 eV in our tests of three dioxides.", "The magnetic orders were compared without spin–orbit coupling, which is strong on Rh, and can change which is lowest.", "r²SCAN+U can choose the wrong magnetic order, or give one to a crystal that really has none."], "caution": "Some of these results are doubtful; see the notes after them.", "structure": {"cell": {"a": 6.498, "b": 6.624, "c": 6.112}, "sites": [["Cr", "4k", 0, 0, 0.2408], ["Rh", "2b", 0.5, 0, 0], ["Pu", "2c", 0.5, 0, 0.5], ["O", "4g", 0.1957, 0, 0], ["O", "4h", 0.1834, 0, 0.5], ["O", "8n", 0, 0.2955, 0.2418]], "relaxed_in": "r²SCAN+U (U = 1 eV on Cr)", "starting_structure": "a calculated one from the Alexandria database"}, "values": {"band_gap_eV": 0.9, "gap_type": "indirect", "valence_top_at": "zone-boundary point k = (0, 0, 0.5)", "conduction_bottom_at": "zone-boundary point k = (0.5, 0.5, 0.5)", "least_direct_gap_eV": 1.05, "least_direct_gap_at": "zone-boundary point k = (0, 0, 0.5)", "band_gap_with_spin_orbit_eV": null, "sizes_of_the_largest_moments_within_atomic_spheres_μB": {"Pu": 2.46, "Cr": 2.34, "Rh": 0.36, "O": 0.2}}, "ground_state": {"method": "r²SCAN+U", "program": "dft", "energy_above_hull_meV_per_atom": 62, "band_gap_eV": 0.1, "band_gap_with_spin_orbit_eV": 0.1, "magnetic_order": "ferrimagnetic"}, "notes_on_the_results": {"notes": ["Both edges belong to the majority spin.", "HSE06 can hold up moments and open a false gap in a compound of a 4d or 5d metal that is really a metal, as many ruthenates and molybdates are.", "HSE06 with spin–orbit coupling isn't set up here for magnets. The change that the coupling makes in r²SCAN+U would leave a gap of 0.90 eV, but what it does to this partly filled shell there needn't hold in HSE06.", "The remaining notes are on the crystal's structure and ground state.", "The ground state's moments on plutonium are the spins alone, without the orbital moments that spin–orbit coupling brings. The real moments on plutonium, and their order, may be quite different, or they may vanish."]}, "run_times": {"this_property": ["HSE06 single point with band energies, 3 runs (12 atoms, 64 k-points, spin-polarised): from 1.8 min (bands at 3 k-points) to 4.3 min (bands at 4 k-points) on 16 vCPUs (Intel Xeon), summing to 8.2 min.", "PBEsol+U single point, 7 runs (12 atoms, 32 k-points, spin-polarised): 19 to 32 s each on 4 vCPUs (Intel Xeon), summing to 2.8 min.", "PBEsol+U search for the lowest filling of the orbitals (12 atoms, 32 k-points, spin-polarised, light settings): 2.1 min on 4 vCPUs (Intel Xeon).", "Together these used 2.5 vCPU-hours."]}}